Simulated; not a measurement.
{"title": "Further dissociation, on bare Pt(111): first MoCl₅ dissociates at its bond to Cl; and in this step the fragment gives Cl to the face", "sort": "further dissociation", "process": "Steps of this sort occur in chemical vapour and atomic layer deposition. These molecules and this surface are one of many combinations that were calculated for comparison, and need not be a working process.", "equation": "MoCl₄* → MoCl₃* + Cl*", "notation": "A star marks what is bound to the surface.", "surface": "bare Pt(111), carrying the product of MoCl₅ → MoCl₄* + Cl*. Its Mo atom is bonded to three Pt of the face's own", "molecules": ["MoCl₅, molybdenum pentachloride"], "series": [{"series": "on several surfaces: first MoCl₅ dissociates at its bond to Cl; and in this step the fragment gives Cl to the face", "what_changes": "the surface", "here": "bare Pt(111)"}, {"series": "on bare Pt(111): first MCl₅ dissociates at its bond to Cl; and in this step the fragment gives Cl to the face", "what_changes": "the central atom M", "here": "Mo"}, {"series": "on bare Pt(111): first a precursor of Mo dissociates at its bond to Cl; and in this step the fragment gives Cl to the face", "what_changes": "the rest of the precursor", "here": "MoCl₅"}, {"series": "on bare Pt(111): MoCl₅ loses one Cl after another, the first as it arrives from the gas", "what_changes": "the number of ligands already lost", "here": 1}], "method": {"slab": "The slab was cut from the bulk crystal, with 4 atomic layers. The lowest 2 are held at the bulk's places. The cell has r²SCAN+rVV10's own lattice constants. For this record DFT relaxed all but the 32 held atoms of the slab's 70 (MoPt₆₄Cl₅), in a periodic cell of 11.10 by 11.10 Å at 120° (1.07 nm²) that is 22.5 Å high.", "dft": "Plane-wave PAW DFT in our DFT code, with a cutoff of 570 eV (around which the plane waves fade out), a 3×3 mesh of k-points centred on Γ, Gaussian smearing of 0.2 eV and a dipole correction. Structures were converged on r²SCAN+rVV10's own forces, to 0.03 eV/Å unless a doubt says otherwise, by our optimiser, in which a learned potential only chooses the next point. Each energy is then a single point with a search for lower electronic states, magnetic ones included. The values in rev-vdW-DF2 and RPBE are such single points on r²SCAN+rVV10's structures, and not those methods' own minima or saddles. RPBE has no dispersion term, so can put a state that dispersion binds, as it does a large adsorbed molecule, far too high.", "search": "Paths were searched with the potential PET-MAD (PET-MAD-S 1.6, learned from r²SCAN without spin), with D3(BJ) added. From 12 choices of reacting atoms it relaxed 292 poses with the bonds half made, tried to climb from 48 of them to saddles, and drove the bonds from 30 other starts, and found 49 paths, repeats included. The choices were of these sorts: towards a Pt atom bonded to one Cl, one Mo and nine Pt; towards a Pt atom bonded to nine Pt; towards a Pt atom bonded to one Cl and nine Pt; towards a Pt atom bonded to one Mo and nine Pt. A second learned potential made 164 further searches for saddles. The path that is given began as the second potential's proposal. 5 of the lowest paths were then tried in DFT. The record gives one that runs downhill from the gas if there is one, and otherwise the lowest, preferring those without side reactions. Each saddle has a negative curvature in DFT, and was followed down on both sides. A lower path, or another reaction altogether, may exist.", "zero_point_terms": "They are harmonic, from the vibrations of 7 atoms at and around the reacting bonds, with all the others held. Each is for r²SCAN+rVV10's own states, and needn't suit a method whose value is between others.", "warnings": "The optimiser's points go through the program's interface for dynamics, which can warn of a trajectory's energy whenever the search jumps to an unrelated structure. A real change of electronic state at a given structure shows against its single point, and is then listed as a doubt."}, "known_errors": ["This sort of step hasn't been checked against measurements. Where 17 of our saddles' energies from the gas were set against experiments, mostly for small molecules on silicon and metals, r²SCAN+rVV10 was off by 0.38 eV on average (70% of their mean size), and too low in 16. On the same structures the error was 0.30 eV (55%) in rev-vdW-DF2, 0.28 eV (51%) in RPBE.", "In 97 random steps of this kind, searched with one potential, a second search with twice the tries found a path more than 0.1 eV lower, or one with no barrier, in 16, where barriers averaged 0.9 eV. Three slower ones hadn't ended, and neither search can find a mechanism that wasn't among its routes.", "On our structures, mostly of non-metals, VASP's single points repeated 133 of r²SCAN+rVV10's barriers to 0.008 eV on average (1% of their mean size), and 159 reaction energies to 0.012 eV (1%). A finer k-mesh moved such values by under 0.01 eV on average (under 1%), and by 0.17 eV at most.", "Energies are electronic ones, extrapolated to no smearing, with no zero-point, thermal or entropy terms and no spin–orbit coupling. They hold for this slab and coverage, and the slab's size wasn't varied for this case."], "doubts": ["Some of these results are doubtful; see the notes after them."], "reacting_bonds": {"site_and_mechanism": "towards a Pt atom bonded to one Cl and nine Pt", "bonds_to_break": ["Mo65–Cl70"]}, "outcome": "One saddle was found on the path.", "values": [{"quantity": "barrier", "definition": "The energy of the saddle less that of the surface before the step. The path itself starts 0.09 eV above the latter, and no barrier between those two was calculated.", "eV": {"r²SCAN+rVV10": 0.23, "rev-vdW-DF2": -0.04, "RPBE": -0.19}, "agreement": "The slab's 2 methods with dispersion disagree on the sign, and span 0.27 eV, or 117% of r²SCAN+rVV10's value. RPBE, without dispersion, has the opposite sign to r²SCAN+rVV10.", "zero_point_term_to_add_eV": {"r²SCAN+rVV10": 0.0}}, {"quantity": "reverse barrier", "definition": "The energy of the saddle less that of the path's end.", "eV": {"r²SCAN+rVV10": 0.15, "rev-vdW-DF2": 0.12, "RPBE": 0.1}, "agreement": "The slab's 2 methods with dispersion span 0.03 eV, or 20% of r²SCAN+rVV10's value.", "zero_point_term_to_add_eV": {"r²SCAN+rVV10": 0.0}}, {"quantity": "largest rise", "definition": "Each method's own largest rise from one state to a later one, between the reactants and the products, among the states that it calculated. In r²SCAN+rVV10 it's from the surface before the step to the saddle.", "eV": {"r²SCAN+rVV10": 0.23, "rev-vdW-DF2": 0.0, "RPBE": 0.0}, "agreement": "The slab's 2 methods with dispersion span 0.23 eV, or 100% of r²SCAN+rVV10's value.", "zero_point_term_to_add_eV": {"r²SCAN+rVV10": 0.0}}, {"quantity": "reaction energy", "definition": "The energy of the path's end less that of the surface before the step. It's negative where the step releases energy. The product is the minimum in which this path ends, and may not be the lowest.", "eV": {"r²SCAN+rVV10": 0.08, "rev-vdW-DF2": -0.15, "RPBE": -0.29}, "agreement": "The slab's 2 methods with dispersion disagree on the sign, and span 0.23 eV. RPBE, without dispersion, has the opposite sign to r²SCAN+rVV10.", "zero_point_term_to_add_eV": {"r²SCAN+rVV10": 0.0}}, {"quantity": "reaction energy to the lowest product found", "definition": "The same equation's energy, to the lowest product of a separate search over sites and conformers, which a learned potential proposed and DFT relaxed. No path to that product was calculated. This case's series take this value. Its route or site, before it relaxed: towards a Pt atom bonded to one Mo and nine Pt. In it Mo65 is bonded to Cl68, Cl66, Cl70, Pt55, Pt59 and Pt54; Cl69 is bonded to Pt57, Pt53 and Pt56.", "eV": {"r²SCAN+rVV10": 0.03, "rev-vdW-DF2": -0.15, "RPBE": -0.28}, "agreement": "The slab's 2 methods with dispersion lie on both sides of zero, and span 0.18 eV."}], "rate_constants": {"about": "log₁₀ of rates in s⁻¹ over one saddle at one site, by harmonic transition-state theory. Each takes its method's energies, and r²SCAN+rVV10's quantum vibrations of the atoms that the zero-point terms cover, with those under 50 cm⁻¹ raised to that. The spread is that of the methods with dispersion. It isn't the whole error, since tunnelling, other paths, anharmonic motion and the other atoms' entropy are left out. None is given where a barrier is too low for the theory, or from a molecule that the method binds by under 3kT. They haven't been checked against measurements, and aren't rates of growth or etching.", "tables": [{"of": "From the surface before the step over the saddle.", "rates": [{"celsius": 100, "log10_per_second": {"r²SCAN+rVV10": 9.7, "rev-vdW-DF2": null, "RPBE": null}}, {"celsius": 200, "log10_per_second": {"r²SCAN+rVV10": 10.3, "rev-vdW-DF2": null, "RPBE": null}}, {"celsius": 300, "log10_per_second": {"r²SCAN+rVV10": 10.7, "rev-vdW-DF2": null, "RPBE": null}}, {"celsius": 400, "log10_per_second": {"r²SCAN+rVV10": 11.0, "rev-vdW-DF2": null, "RPBE": null}}]}, {"of": "Backwards from the path's end over the saddle.", "rates": [{"celsius": 100, "log10_per_second": {"r²SCAN+rVV10": 10.4, "rev-vdW-DF2": 10.9, "RPBE": 11.1}, "spread_in_decades": 0.5}, {"celsius": 200, "log10_per_second": {"r²SCAN+rVV10": 10.8, "rev-vdW-DF2": 11.2, "RPBE": 11.4}, "spread_in_decades": 0.4}, {"celsius": 300, "log10_per_second": {"r²SCAN+rVV10": 11.1, "rev-vdW-DF2": 11.4, "RPBE": 11.6}, "spread_in_decades": 0.3}, {"celsius": 400, "log10_per_second": {"r²SCAN+rVV10": 11.3, "rev-vdW-DF2": 11.6, "RPBE": 11.7}, "spread_in_decades": 0.3}]}]}, "notes": ["In rev-vdW-DF2 the atoms' moments differ much from r²SCAN+rVV10's in the surface before the step.", "In RPBE the atoms' moments differ much from r²SCAN+rVV10's in the surface before the step."], "states": {"about": "All of these are r²SCAN+rVV10's, unless a key names another method. An atom's number is its place in the cell, and a bonded neighbour is any atom within about 1.3 times the sum of the covalent radii, which at a saddle can be a mere contact. Energies count from the surface before the step, with any arriving gas far away. An imaginary wavenumber is from DFT's curvature along a direction that the optimiser's model gave, so its size is a lower limit. Atoms' moments are Hirshfeld's. A d band's centre is taken from 10 eV below the Fermi level to 5 eV above. The dipole is the whole cell's, and is positive where its positive end is on top.", "in_order": [{"state": "the surface before the step", "is": "a minimum", "energy_eV": 0.0, "lengths_Å": {"Mo65–Cl70": 2.44}, "bonded_neighbours_Å": {"Mo65": "Cl69 2.26, Cl68 2.36, Cl66 2.43, Cl70 2.44, Pt55 2.41, Pt54 2.89", "Cl70": "Pt50 2.41, Mo65 2.44"}, "bader_charges_e": {"Mo65": 1.69, "Cl70": -0.43}, "moments_muB": {"cell": -0.19, "Mo65": 1.36, "Cl70": 0.04}, "work_function_eV": 5.72, "d_band_centres_from_the_fermi_level_eV": {"Mo65": -0.61}, "cell's_moment_by_method_muB": {"r²SCAN+rVV10": 0.2, "rev-vdW-DF2": 1.1, "RPBE": 1.1}, "dipole_e_Å": 0.06}, {"state": "the path's start", "is": "a minimum", "energy_eV": 0.09, "lengths_Å": {"Mo65–Cl70": 2.67}, "other_bonds_since_the_reactants": "Pt59–Mo65 formed, and Pt54–Cl68 and Pt59–Cl66 parted"}, {"state": "the saddle", "is": "a saddle", "energy_eV": 0.23, "lengths_Å": {"Mo65–Cl70": 3.74}, "imaginary_wavenumber_per_cm": 18, "bonded_neighbours_Å": {"Mo65": "Cl68 2.24, Cl69 2.25, Cl66 2.26, Pt59 2.53, Pt55 2.63, Pt54 2.64", "Cl70": "Pt50 2.31"}, "bader_charges_e": {"Mo65": 1.76, "Cl70": -0.4}, "work_function_eV": 5.76, "dipole_e_Å": 0.04, "other_bonds_since_the_reactants": "Pt59–Mo65 formed, and Pt54–Cl68 and Pt59–Cl66 parted"}, {"state": "the path's end", "is": "a minimum", "energy_eV": 0.08, "lengths_Å": {"Mo65–Cl70": 4.5}, "bonded_neighbours_Å": {"Mo65": "Cl66 2.25, Cl68 2.26, Cl69 2.26, Pt59 2.57, Pt55 2.59, Pt54 2.60", "Cl70": "Pt62 2.41, Pt50 2.45"}, "bader_charges_e": {"Mo65": 1.75, "Cl70": -0.34}, "work_function_eV": 5.64, "dipole_e_Å": 0.1, "other_bonds_since_the_reactants": "Pt59–Mo65 and Pt62–Cl70 formed, and Pt54–Cl68 and Pt59–Cl66 parted"}]}, "structures": {"about": "Positions in Å of the reacting groups and the atoms that hold them, with the vacuum along +z. The slab is periodic in its plane, so two bonded atoms may be printed a cell apart. The minima and saddles are r²SCAN+rVV10's.", "the path's start": "Pt50 4.13 -0.75 12.83; Pt54 6.96 -0.78 12.86; Pt55 5.54 1.63 12.84; Pt59 8.30 1.57 12.92; Pt62 1.34 -0.76 12.80; Mo65 6.92 0.82 14.97; Cl66 8.77 1.86 15.86; Cl68 7.56 -1.10 16.01; Cl69 5.61 2.39 15.98; Cl70 4.59 -0.48 15.12", "the saddle": "Pt50 4.13 -0.76 12.84; Pt54 6.97 -0.77 12.91; Pt55 5.55 1.63 12.89; Pt59 8.34 1.58 12.87; Pt62 1.33 -0.77 12.79; Mo65 7.05 0.92 14.94; Cl66 8.84 1.85 15.96; Cl68 7.11 -1.03 16.04; Cl69 5.52 2.18 16.01; Cl70 3.67 -0.68 15.10", "the path's end": "Pt50 4.22 -0.68 12.82; Pt54 6.99 -0.75 12.90; Pt55 5.57 1.70 12.89; Pt59 8.33 1.61 12.89; Pt62 1.33 -0.70 12.85; Mo65 6.95 0.88 14.93; Cl66 8.67 1.81 16.05; Cl68 6.83 -1.10 16.02; Cl69 5.26 1.93 16.00; Cl70 2.77 -0.78 14.79"}, "notes_on_the_results": {"doubts": ["The program warned of the electronic state or energy of the lowest product (unconfirmed state).", "The program warned of the electronic state or energy of the path's start (unconfirmed state).", "The program warned of the electronic state or energy of the saddle (unconfirmed state).", "The program warned of the electronic state or energy of the path's end (unconfirmed state)."]}, "run_times": ["search for the lowest product with the learned potential PET-MAD and D3(BJ), 2 runs (70 atoms): 241 to 326 s each on 16 vCPUs (AMD EPYC, Intel Xeon).", "first guesses at the step's saddles with the learned potential PET-MAD and D3(BJ), 3 runs (70 atoms): 254 to 397 s each on 16 vCPUs (AMD EPYC, Intel Xeon).", "relaxations with a learned potential, and not DFT, 2 runs (70 atoms): 7 to 42 s each on one shared H100.", "checks of the proposed structures with the learned potential PET-MAD and D3(BJ), 4 runs (70 atoms): 16 to 140 s each on 8 vCPUs (AMD EPYC, Intel Xeon).", "r²SCAN+rVV10 relaxation in our DFT code, with the learned potential PET-MAD choosing the steps, 9 runs (64 to 70 atoms): 132 to 5,374 s each on 16 vCPUs (AMD EPYC, Intel Xeon, Intel Xeon 6975P-C).", "r²SCAN+rVV10 single point in our DFT code, with a search for lower electronic states, 13 runs (64 to 70 atoms): 1,340 to 3,888 s each on 16 vCPUs (AMD EPYC, AMD EPYC 9755, Intel Xeon, Intel Xeon 6975P-C).", "r²SCAN+rVV10 relaxation of a molecule in our DFT code, with the learned potential PET-MAD choosing the steps (6 atoms): 125 s on 8 vCPUs (Intel Xeon).", "r²SCAN+rVV10 single point of a molecule in our DFT code, with a search for lower electronic states (6 atoms): 79 s on 8 vCPUs (Intel Xeon).", "search for the step's paths with the learned potential PET-MAD and D3(BJ), 2 runs (70 atoms): 2,001 to 3,218 s each on 16 vCPUs (AMD EPYC, Intel Xeon).", "searches for saddles and their ends with a learned potential, and not DFT, 6 runs (70 atoms): 10 to 119 s each on one shared H100.", "turning groups about their bonds, with no energies, 2 runs: 2 to 3 s each on 4 vCPUs (AMD EPYC).", "r²SCAN+rVV10 search for saddles and their ends in our DFT code, with the learned potential PET-MAD choosing the steps (70 atoms): 54,172 s on 16 vCPUs (Intel Xeon).", "rev-vdW-DF2 single point in our DFT code, with a search for lower electronic states, 2 runs (70 atoms): 306 to 1,134 s each on 16 vCPUs (AMD EPYC, Intel Xeon).", "RPBE single point in our DFT code, with a search for lower electronic states, 2 runs (70 atoms): 346 to 460 s each on 16 vCPUs (AMD EPYC, Intel Xeon).", "r²SCAN+rVV10 force constants by finite differences in our DFT code, 5 runs (70 atoms): 1,203 to 8,865 s each on 16 vCPUs (AMD EPYC, AMD EPYC 9755, Intel Xeon).", "a run of our DFT code that needed more memory, 2 runs (70 atoms): 6,688 to 23,221 s each on 16 vCPUs (Intel Xeon).", "r²SCAN+rVV10 search for saddles and their ends in our DFT code, with the learned potential PET-MAD choosing the steps (70 atoms): 38,552 s on 32 vCPUs (Intel Xeon).", "r²SCAN+rVV10 relaxation in our DFT code, with the learned potential PET-MAD choosing the steps (70 atoms): 1,190 s on 32 vCPUs (Intel Xeon 6975P-C).", "rev-vdW-DF2 single points on 2 structures in our DFT code, with a search for lower electronic states (70 atoms): 1,359 s on 16 vCPUs (AMD EPYC 9755).", "RPBE single points on 2 structures in our DFT code, with a search for lower electronic states (70 atoms): 1,817 s on 16 vCPUs (AMD EPYC 9755)."]}